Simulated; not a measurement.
{"formula": "PdAu6Zn", "space_group": "I4/mmm", "property": "Mössbauer parameters", "of": {"nucleus": "197Au"}, "method": {"name": "r²SCAN", "program": "dft", "known_error": "Those of linear gold(I) were 11 to 38% too small, and those of square-planar gold(III) up to 1.9 mm/s off, most of all where the measured one is near zero."}, "notes": ["Spin–orbit coupling is left out, which can move the gradients at and beside Au. In our tests it moved some heavy elements' by next to nothing, and Bi's in Bi₂Se₃ by over half."], "values": {"sites": {"Au1": {"isomer_shift_mm_per_s": null, "quadrupole_splitting_mm_per_s": 0.22, "Vzz_1e21_V_per_m2": 2.09, "asymmetry": 0, "Vzz_axis": "along c"}, "Au2": {"isomer_shift_mm_per_s": null, "quadrupole_splitting_mm_per_s": -0.87, "Vzz_1e21_V_per_m2": -7.97, "asymmetry": 0.44, "Vzz_axis": "at right angles to c"}}}, "structure": {"cell": {"a": 4.01, "c": 16.669}, "sites": [["Pd", "2a", 0, 0, 0], ["Au", "4e", 0, 0, 0.2463], ["Au", "8g", 0, 0.5, 0.1185], ["Zn", "2b", 0, 0, 0.5]], "relaxed_in": "r²SCAN", "starting_structure": "a calculated one from the Alexandria database"}, "ground_state": {"method": "r²SCAN", "program": "dft", "energy_above_hull_meV_per_atom": 24, "magnetic_order": "none"}, "notes_on_the_results": {"notes": ["The parameters are for atoms at rest. Velocities are for the γ ray of 77.3 keV. The splitting has the sign of eQVzz, for the ground level's tabulated quadrupole moment Q of +547 mb (Stone, IAEA, INDC(NDS)-0833, 2021). A site's number counts its element's sites in the structure's order.", "At Au1 the isomer shift comes out as −0.52 mm/s.", "At Au2 the isomer shift comes out as +0.14 mm/s.", "By Löwdin's projections in the DFT code, Au1's d orbitals hold 9.78 electrons, and dxy + dx²−y² − (dxz + dyz)/2 − dz² is −0.01, with z along the axis of Vzz; Au2's d orbitals hold 9.77 electrons, and dxy + dx²−y² − (dxz + dyz)/2 − dz² is +0.01, with z along the axis of Vzz. These counts move charge from anions to cations, so they compare only between sites with like neighbours, and to about 0.03 electron. A positive imbalance makes Vzz more positive, but uneven p orbitals, which aren't counted, often outweigh it.", "The isomer shift is against a source in Pt, from the density at the nucleus by a straight line that is fitted to the measured shifts of 12 sites. It misses those by nearly a fifth of their range, so the shift isn't given as a value."]}, "run_times": {"this_property": ["r²SCAN single point with electric field gradients (8 atoms, 3,087 k-points): 2.0 min on 4 vCPUs (Intel Xeon).", "r²SCAN single point with electric field gradients on a coarser k-mesh as a check (8 atoms, 1,600 k-points): 32 s on 4 vCPUs (Intel Xeon).", "r²SCAN single point (8 atoms, 675 k-points): 27 s on 4 vCPUs (AMD EPYC).", "Together these used 12 vCPU-minutes."]}}